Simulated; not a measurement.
{"formula": "Hf4AlC2S", "space_group": "P-6m2", "property": "relaxed structure and formation energy", "method": {"name": "r²SCAN", "program": "dft", "known_error": "On alloys and other crystals with few anions or none in our tests, it missed measured formation enthalpies by 0.05 eV per atom and volumes by 1.5% on average. Its competing phases and elements may have used any of our builds. Put on one zero, their energies agreed within 0.13 meV per atom in nine of ten, but about one magnetic run in fifty ended in another state."}, "notes": ["A learned potential took the relaxation's first steps, and DFT finished it. No distortion of lower symmetry was looked for, except any that an order of spins or orbitals brings, so the crystal may be unstable against one.", "The values with spin–orbit coupling rest on a further run, with no atom moved. All the others leave it out.", "The hull is built from a list of measured and predicted phases of these elements, in the same method. Most of those were relaxed by a learned potential and then loosely by DFT, which in a few left the potential's cell as it was.", "In our tests the cohesive energies of 22 transition metals missed by 0.4 eV per atom on average, and a compound carries its elements' errors in proportion.", "The states at the Fermi level are averaged over about 0.1 eV.", "A label such as Hf1 counts that element's sites, in the structure's order.", "Our list of phases has no other structure of this formula, so none was compared."], "structure": {"cell": {"a": 3.323, "c": 13.15}, "sites": [["Hf", "2g", 0, 0, 0.3616], ["Hf", "2h", "1/3", "2/3", 0.1753], ["Al", "1a", 0, 0, 0], ["C", "2i", "2/3", "1/3", 0.2697], ["S", "1d", "1/3", "2/3", 0.5]], "relaxed_in": "r²SCAN", "before_relaxation": {"source": "a calculated one from the Open Quantum Materials Database", "space_group": "P-6m2", "cell": {"a": 3.327, "c": 13.183}, "sites": [["Hf", "2g", 0, 0, 0.3616], ["Hf", "2h", "1/3", "2/3", 0.175], ["Al", "1a", 0, 0, 0], ["C", "2i", "2/3", "1/3", 0.2685], ["S", "1d", "1/3", "2/3", 0.5]]}}, "values": {"formation_energy_eV_per_atom": -1.13, "energy_above_hull_meV_per_atom": 11, "cohesive_energy_eV_per_atom": 7.03, "band_gap_eV": 0.0, "states_at_fermi_level_per_eV_per_atom": 0.19, "unenhanced_sommerfeld_coefficient_mJ_per_K2_per_mol_of_atoms": 0.46, "density_g_per_cm3": 10.53, "volume_Å3_per_atom": 15.72, "magnetic_order": "none", "formation_energy_with_spin_orbit_eV_per_atom": -1.13, "band_gap_with_spin_orbit_eV": 0.0, "states_at_fermi_level_with_spin_orbit_per_eV_per_atom": 0.2, "dimensions_of_bonding": 3, "is_polar": false, "nearest_neighbours_Å": {"Hf–C": 2.27, "Hf–S": 2.64, "Hf–Al": 3.0}, "neighbours": {"Hf1": "3 C at 2.27 Å, 3 S at 2.64 Å and 10 Hf (3 at 3.11, 6 at 3.32 and 1 at 3.64 Å) [HfC₃S₃ octahedron, angles 78 to 94°]", "Hf2": "3 C at 2.28 Å, 3 Al at 3.00 Å and 9 Hf (3 at 3.11 and 6 at 3.32 Å)", "Al": "6 Hf at 3.00 Å", "C": "6 Hf (3 at 2.27 and 3 at 2.28 Å)", "S": "6 Hf at 2.64 Å"}, "shortest_distances_of_other_pairs_Å": {"Al–Al": 3.32}, "lowest_mixture_of_other_formulas": [{"formula": "Hf2CS", "space_group": "P6_3/mmc", "share_of_atoms": 0.5, "formation_energy_eV_per_atom": -1.489, "structure_is_from": "the Materials Project"}, {"formula": "Hf6Al7", "space_group": "R-3m", "share_of_atoms": 0.181, "formation_energy_eV_per_atom": -0.489, "structure_is_from": "Alexandria"}, {"formula": "Hf3AlC2", "space_group": "P6_3/mmc", "share_of_atoms": 0.167, "formation_energy_eV_per_atom": -0.898, "structure_is_by_analogy": true}, {"formula": "Hf6C5", "space_group": "C2/m", "share_of_atoms": 0.153, "formation_energy_eV_per_atom": -1.04, "structure_is_from": "Alexandria"}], "energy_above_that_mixture_meV_per_atom": 11}, "notes_on_the_results": {"notes": ["Through its 3 C and 3 S, Hf1 shares a face with 1 Hf, edges with 9 Hf, and corners with 9 Hf (Hf–C/S–Hf 137 to 179°). Through its 3 C, Hf2 shares edges with 3 Hf, and corners with 9 Hf (Hf–C–Hf 93 to 179°). That count leaves out Al.", "The formation energy is relative to hcp Hf, fcc Al, graphite and orthorhombic S₈.", "No lower state came from starting with parallel spins."]}, "run_times": {"relaxation_and_ground_state": ["The learned potential PET-MAD, first guess at the structure, which DFT may not use (8 atoms): 16 s on 4 vCPUs (Intel Xeon).", "r²SCAN single point, 5 runs (8 atoms): from 11 s (363 k-points, light settings) to 25 s (900 k-points) on 4 vCPUs (AMD EPYC), summing to 81 s.", "r²SCAN relaxation (8 atoms, 363 k-points, 5 steps): 21 s on 4 vCPUs (AMD EPYC).", "r²SCAN single point with band energies (8 atoms, 432 k-points, bands at 150 k-points): 31 s on 4 vCPUs (AMD EPYC).", "r²SCAN single point with density of states (8 atoms, 243 k-points, 1,944-point k-mesh for the density of states): 32 s on 4 vCPUs (AMD EPYC).", "r²SCAN+SOC single point with density of states (8 atoms, 243 k-points, 1,944-point k-mesh for the density of states): 30 s on 16 vCPUs (AMD EPYC).", "Together these used 20 vCPU-minutes."]}}